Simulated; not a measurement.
{"formula": "BaMoO4", "space_group": "C2/m", "property": "refractive index and optical absorption", "method": {"name": "r²SCAN by independent particles, moved to HSE06's gap, without excitons, local fields, phonons or spin–orbit coupling", "program": "dft", "known_error": "In our tests on 54 crystals with direct gaps over 1.2 eV, it missed the refractive index measured below the gap by 3% on average, while Abbe numbers were about a quarter too high, and absorption near the edge was often only half the measured."}, "notes": ["The onsets share the error of HSE06's gap. In our tests on 35 oxides of early transition metals to which it gave over 4 eV, HSE06's gap was always wider than the measured one, mostly an edge of absorption, by 1.0 eV on average.", "The remaining notes are on the crystal's structure and ground state.", "In a wide-gap oxide of Ti, V, Nb, Ta, Mo or W, the gap in r²SCAN is typically 0 to 15% below the measured edge of absorption, by our tests."], "caution": "The crystal's structure or ground state is in some doubt; see the notes after the results.", "values": {"refractive_index_at_long_wavelengths": 1.85, "electronic_permittivity": 3.42, "refractive_index_at_589_nm": 1.89, "refractive_index_at_589_nm_by_polarisation": {"along b": 1.86, "along a": 1.87, "perpendicular to the ab plane": 1.93}, "birefringence_at_long_wavelengths": 0.062, "birefringence_at_589_nm": 0.067, "abbe_number": 35, "onset_of_direct_absorption_at_1_per_μm_eV": 5.55, "onset_above_band_gap_eV": 0.16, "onset_of_direct_absorption_at_10_per_μm_eV": 5.99, "direct_absorption_at_589_nm_per_μm": 0, "efficiency_of_an_ideal_solar_cell_0.5_μm_thick_by_direct_absorption_percent": 0.0}, "structure": {"cell": {"a": 10.31, "b": 11.833, "c": 7.429, "beta": 83.18}, "sites": [["Ba", "4g", 0, 0.1971, 0], ["Ba", "4i", 0.3182, 0, 0.3434], ["Mo", "4h", 0, 0.207, 0.5], ["Mo", "4i", 0.2991, 0, 0.8743], ["O", "4i", 0.1309, 0, -0.1541], ["O", "4i", 0.4007, 0, 0.6667], ["O", "8j", 0.1023, 0.1259, 0.3418], ["O", "8j", 0.0912, 0.2875, 0.6417], ["O", "8j", 0.1686, 0.3797, -0.0029]], "relaxed_in": "r²SCAN", "starting_structure": "a guess, made by putting other elements into another crystal's structure, and relaxing or resizing it with learned potentials"}, "ground_state": {"method": "r²SCAN", "program": "dft", "energy_above_hull_meV_per_atom": 65, "magnetic_order": "none"}, "notes_on_the_results": {"notes": ["Every transition is moved up by 1.10 eV, which makes the least direct gap 5.40 eV, as in HSE06. That is also its band gap, to within 0.02 eV.", "The transition across r²SCAN's least direct gap, at Γ, is forbidden or nearly so: its Kane energy 2|p|²/m is under 0.01 eV. The first transition at that point whose mean Kane energy is 1 eV or more lies 0.78 eV higher.", "Some polarisation reaches 1 per μm at 5.51 eV, and at 5.78 eV all of them do, a spread of 0.27 eV. The first polarisation lies perpendicular to the ab plane and the last along b, 90° apart.", "Up to 12 eV, the mean ε₂, smoothed by 0.1 eV, has peaks of 7.3 at 6.6 eV, 6.2 at 9.5 eV and 4.1 at 11.1 eV.", "The remaining notes are on the crystal's structure and ground state.", "The crystal's relaxation moved far from the starting structure.", "The crystal lies 65 meV per atom above another structure of this formula, a measured one (COD 2300459) in space group I4_1/a."]}, "run_times": {"this_property": ["HSE06 single point with band energies (24 atoms, 18 k-points, bands at 4 k-points): 23 s on 16 vCPUs (AMD EPYC).", "r²SCAN single point with independent-particle optics (24 atoms, 48 k-points, 12-point k-mesh for the optics, 224 bands, k·p interpolation between the k-points): 2.2 min on 4 vCPUs (AMD EPYC).", "r²SCAN single point with independent-particle optics (24 atoms, 48 k-points, 1 k-point for the optics, 88 empty bands): 18 s on 16 vCPUs (AMD EPYC).", "Together these used 20 vCPU-minutes."]}}